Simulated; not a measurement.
{"formula": "KOs2O6", "space_group": "Fd-3m", "property": "vacancy", "of": {"defect": "O vacancy", "charge": 0}, "method": {"name": "r²SCAN supercell, relaxed in a fixed cell", "program": "dft", "known_error": "In 25 pure metals the vacancy's energy was 0.3 eV from the measured one on average and up to 1.1 eV off, and O's in twelve oxides 0.8 eV and up to 1.9; no alloy or metallic compound was checked, and of magnetic compounds only two oxides, whose O vacancies were 0.3 and 0.9 eV too high."}, "notes": ["It is in an antiferromagnetic supercell of 72 atoms that repeats every 10.1 Å.", "In the compound the chemical potential of O is at most its element's, and wherever it is lower, the vacancy costs less by as much.", "The values leave out spin–orbit coupling.", "The remaining notes are on the crystal's structure and ground state.", "A real form can lie above another if it is made at high pressure or temperature. DFT can also misrank two forms, as r²SCAN puts rutile above anatase, and hcp Co above bcc.", "Without a U, r²SCAN can turn an insulating oxide or halide with moments into a metal.", "The magnetic orders were compared without spin–orbit coupling, which is strong on Os, and can change which is lowest.", "r²SCAN can give a metal moments that are too large, or that the real one lacks, and can choose the wrong order."], "caution": "Some of these results are doubtful; see the notes after them.", "values": {"formation_energy_with_its_atom_put_in_its_element_eV": 2.71, "the_same_with_no_atom_moved_eV": 3.75, "element_as": "O₂ molecules", "change_of_net_moment_muB": 0.1}, "structure": {"origin_choice": 2, "cell": {"a": 10.088}, "sites": [["K", "8a", 0.125, 0.125, 0.125], ["Os", "16d", 0.5, 0.5, 0.5], ["O", "48f", 0.433, 0.125, 0.125]], "relaxed_in": "r²SCAN", "starting_structure": "a measured one from the Crystallography Open Database"}, "ground_state": {"method": "r²SCAN", "program": "dft", "energy_above_hull_meV_per_atom": 20, "magnetic_order": "antiferromagnetic"}, "notes_on_the_results": {"notes": ["Those differ slightly, which adds to the error of any difference between the runs, and can by itself fail a check.", "A magnetic order or a slight distortion makes its O atoms unlike, and this is the cheapest that was calculated.", "Relaxing moves the nearest atoms: 2 Os by 0.25 Å outwards. The distances that shorten by 0.4 Å or more, to under 3.6 Å, are 1 K–O from 3.20 to 2.80 Å, 6 K–O from 3.61 to 3.02 Å, 1 K–O from 3.62 to 3.18 Å, 2 O–Os from 3.66 to 3.18 Å, 1 O–O from 3.87 to 2.96 Å, 2 O–O from 4.37 to 3.38 Å and 2 more, which may include new bonds. Further out, 2 O move by 0.7 Å.", "The vacancy is set against the supercell relaxed without it, which lies 0.02 eV under the undistorted crystal. A learned potential (PET-OMat) gave DFT its first guesses. It also pushed the atoms around this vacancy to look for other minima, and the lowest that it reached in that way led DFT to the form that counts. Such a search can miss a still lower one. Also relaxed: another O from its first guess, 0.06 eV higher (its largest move is K's 0.58 Å and its shortest new contact is K–O at 3.07 Å); O from its first guess, 0.09 eV higher (its largest move is K's 0.71 Å and its shortest new contact is K–O at 3.02 Å); a third O from its first guess, 0.15 eV higher (its largest move is K's 0.37 Å); another O from the undistorted crystal, 0.24 eV higher; a third O from a pushed guess, 0.71 eV higher. Part of that comparison is only on the relaxation's coarser k-points.", "The remaining notes are on the crystal's structure and ground state.", "The crystal lies 20 meV per atom above another structure of this formula, one from the Materials Project in space group P-1.", "In its magnetic order, a distortion shifts atoms by up to 0.09 Å, which is averaged out in the structure that is given.", "Spin–orbit coupling takes the ground state's density of states at the Fermi level from 0.25 to 0.33 per eV per atom."]}, "run_times": {"this_property": ["The learned potential PET-OMat, relaxations of a supercell with a vacancy (71 atoms, 3 defect positions): 2.1 min on 16 vCPUs (AMD EPYC).", "r²SCAN relaxation in a fixed cell, 8 runs (16 k-points, spin-polarised): from 2.8 min (72 atoms, 12 steps) to 8.2 min (71 atoms, 19 steps) on 16 vCPUs, summing to 40 min.", "r²SCAN relaxation in a fixed cell (71 atoms, 16 k-points, spin-polarised, 29 steps): 70 min on 16 vCPUs (AMD EPYC).", "r²SCAN single point, 10 runs (spin-polarised): from 13 s (36 atoms, 32 k-points) to 21 min (71 atoms, 147 k-points) on 16 vCPUs, summing to 71 min.", "Together these used 49 vCPU-hours.", "Its runs, timed or not, include those on the perfect crystal, but not any shared ones behind its element's energy."]}}